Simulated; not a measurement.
{"formula": "SmCuPb", "space_group": "P6_3/mmc", "property": "electric field gradients and quadrupole couplings", "method": {"name": "r²SCAN", "program": "our DFT code", "known_error": "In our tests on 74 crystals, 83 quadrupole couplings of various elements lay typically 10% from the measured ones, and within 25% four times in five, though small ones can be far off."}, "notes": ["The gradients are for atoms at rest. Vzz is the tensor's principal value of largest size. A coupling is the size of eQVzz/h, for the isotope's tabulated quadrupole moment Q (Stone, IAEA, INDC(NDS)-0833, 2021).", "Spin–orbit coupling is left out, which can move the gradients at and beside Pb. In our tests it moved some heavy elements' by next to nothing, and Bi's in Bi₂Se₃ by over half.", "We haven't compared a gradient at Pb with measurement, so the known error doesn't cover it.", "In our tests on five metals of lanthanides with 4f in the core, each relaxed in both codes, our DFT code's and VASP's gradients at atoms other than the lanthanide and Pt differed by up to a quarter, and small ones and their asymmetries by more.", "Any hyperfine field from the 4f moments of Sm is left out.", "The remaining notes are on the crystal's structure and ground state.", "A real form can lie above another if it is made at high pressure or temperature. DFT can also misrank two forms, as r²SCAN puts rutile above anatase, and hcp Co above bcc.", "Sm is calculated as trivalent, with its 4f electrons held in the core, so their moment and levels are left out. Its PAW file is pslibrary's, regenerated with an added f projector that was set by agreement with VASP.", "The ground state's values with spin–orbit coupling are our DFT code's without it, plus the changes that VASP finds in r²SCAN, since our DFT code can't add it with our PAW files that hold 4f electrons in the core."], "caution": "Some of these results are doubtful; see the notes after them.", "values": {"sites": {"Sm": {"Vzz_1e21_V_per_m2": null}, "Cu": {"Vzz_1e21_V_per_m2": 3.86, "asymmetry": 0.0, "Vzz_axis": "along c", "isotope": "63Cu", "quadrupole_coupling_size_MHz": 20.5, "highest_NQR_line_MHz": 10.3}, "Pb": {"Vzz_1e21_V_per_m2": 3.49, "asymmetry": 0.0}}}, "structure": {"cell": {"a": 4.581, "c": 7.78}, "sites": [["Sm", "2a", 0, 0, 0], ["Cu", "2c", "1/3", "2/3", 0.25], ["Pb", "2d", "1/3", "2/3", 0.75]], "relaxed_in": "r²SCAN", "starting_structure": "a calculated one from the Materials Project"}, "ground_state": {"method": "r²SCAN", "program": "our DFT code", "energy_above_hull_meV_per_atom": 70, "magnetic_order_without_4f_moments": "none"}, "notes_on_the_results": {"notes": ["In 10²¹ V/m², Vzz comes out as −2.17 (asymmetry 0.00) at Sm. That isn't given as a value, since the 4f electrons are frozen as a round shell, which leaves out their own gradient.", "By Löwdin's projections, Cu's d orbitals hold 9.76 electrons, and dxy + dx²−y² − (dxz + dyz)/2 − dz² is −0.06, with z along the axis of Vzz. These counts move charge from anions to cations, so they compare only between sites with like neighbours, and to about 0.03 electron. A positive imbalance makes Vzz more positive, but uneven p orbitals, which aren't counted, often outweigh it.", "At Pb, a coarser mesh of k-points may change the gradient by up to a quarter, or by 0.04 × 10²¹ V/m² where it is small.", "The remaining notes are on the crystal's structure and ground state.", "The crystal lies 70 meV per atom above another structure of this formula, one from OQMD in space group F-43m."]}, "run_times": {"this_property": ["Our DFT code, r²SCAN single point with electric field gradients (6 atoms, 3,564 k-points): 12 s on 16 vCPUs (AMD EPYC).", "Our DFT code, r²SCAN single point with electric field gradients (6 atoms, 1,568 k-points): 21 s on 4 vCPUs (AMD EPYC).", "Our DFT code, r²SCAN single point (6 atoms, 847 k-points): 15 s on 4 vCPUs (AMD EPYC).", "Together these used 5.6 vCPU-minutes."]}}